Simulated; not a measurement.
{"formula": "Y5ZnIn4", "space_group": "P4/mmm", "property": "phonon-limited electrical resistivity", "method": {"name": "An attempt at harmonic phonons and their coupling to each spin's electrons by linear response in PBEsol, without spin–orbit coupling", "program": "dft", "known_error": "It leaves out magnons and disorder of the spins, and in our tests it gave 0.24 to 0.79 times the measured resistivities of seven magnets that are ordered at 300 K, and Fe's current a polarisation of 21%, against 77% measured in a film (arXiv:2412.20531)."}, "notes": ["It's in PBEsol since we don't run r²SCAN's linear response on magnets."], "caution": "The crystal's structure or ground state is in some doubt; see the notes after the results.", "structure": {"cell": {"a": 3.595, "c": 19.86}, "sites": [["Y", "1a", 0, 0, 0], ["Y", "2g", 0, 0, 0.208], ["Y", "2g", 0, 0, 0.413], ["Zn", "1d", 0.5, 0.5, 0.5], ["In", "2h", 0.5, 0.5, 0.1044], ["In", "2h", 0.5, 0.5, 0.3121]], "relaxed_in": "r²SCAN", "starting_structure": "a calculated one from the Alexandria database"}, "values": {"resistivity_300K_microohm_cm": null}, "ground_state": {"method": "r²SCAN", "program": "dft", "energy_above_hull_meV_per_atom": 24, "magnetic_order": "antiferromagnetic", "kind_of_order_is_decided_in_this_method": false}, "notes_on_the_results": {"notes": ["No value is given. PBEsol loses its moments, so the response would be of another state than the ground state's. Either state may be the real one.", "The remaining notes are on the crystal's structure and ground state.", "The magnetic order is undecided, since the lowest states are too close to rank with confidence. DFT often gives a metal weak moments that the real one lacks, so this one's may not be real."]}, "run_times": {"this_property": ["PBEsol single point, 2 runs (20 atoms): 27 s (49 k-points, spin-polarised) and 38 s (196 k-points) on 4 vCPUs (Intel Xeon).", "PBEsol single point (20 atoms, 196 k-points, spin-polarised): 27 s on 16 vCPUs (Intel Xeon).", "PBEsol relaxation (20 atoms, 121 k-points, 5 steps): 12 s on 16 vCPUs (Intel Xeon).", "Together these used 15 vCPU-minutes."]}}